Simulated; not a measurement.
{"formula": "CsRbHBr3", "space_group": "Cmcm", "property": "orbital make-up of the electronic states", "method": {"name": "r²SCAN+rVV10, with Löwdin's projections of the states", "program": "our DFT code", "known_error": "In our tests on 61 crystals, our DFT code and VASP agreed within 0.05 eV on a centre and 1 point on a share nine times in ten, but another choice of orbitals often changes a share by 10 to 60% of itself, and typically moves a centre by 0.1 eV, or by 0.3 for an early metal's d and 0.7 for a metal's p."}, "notes": ["Our DFT code projects the states on free atoms' orbitals, made orthogonal by Löwdin's method, and our own script averages over energy, so counts and shares are approximate.", "A shell's centre is the mean energy of the middle 80% of its filled states, over all its element's atoms, and its marks are the means around their 10% and 90% points. Its count includes its share of the bonds, so a formally empty shell has one too.", "Energies are from the valence-band top, and states are counted down to −12 eV, or −17 for Cs 5p, Rb 4p and Br 4p. A shell may have gaps between its marks, so its centre is a mean and needn't be a level. Weight in a distant band can pull a mark far out, and the centre too.", "The shares of the highest filled and the lowest empty state are means over any states that are degenerate with them. Those within 0.3 eV can differ, since a flatter band nearby can outweigh that state.", "The empty d shell of Cs isn't projected on, so the other atoms' shares take in part of that weight.", "These states are calculated without spin–orbit coupling, which would split Br 4p, Cs 5p and Rb 4p.", "The remaining notes are on the crystal's structure and ground state.", "The gap of a halide in r²SCAN+rVV10 is typically 25 to 35% too narrow, by our tests."], "caution": "Some of these results are doubtful; see the notes after them.", "values": {"filled_shells": {"Cs 5p": {"electrons_per_atom": 6.0, "centre_eV": -6.73, "lower_mark_eV": -6.8, "upper_mark_eV": -6.6}, "Rb 4p": {"electrons_per_atom": 6.0, "centre_eV": -9.16, "lower_mark_eV": -9.2, "upper_mark_eV": -9.0}, "H 1s": {"electrons_per_atom": 0.6, "centre_eV": -5.05, "lower_mark_eV": -5.2, "upper_mark_eV": -5.0}, "Br 4p": {"electrons_per_atom": 5.6, "centre_eV": -1.01, "lower_mark_eV": -3.0, "upper_mark_eV": -0.1}}, "shares_within_0.3_eV_of_the_valence_band_top_percent": {"Br 4p": 97, "the rest": 3}, "shares_within_0.3_eV_of_the_conduction_band_bottom_percent": {"Br 4p": 3, "H 1s": 3, "the rest": 93}, "shares_of_the_highest_filled_state_percent": {"Br 4p": 98, "the rest": 2}, "shares_of_the_lowest_empty_state_percent": {"H 1s": 3, "Br 4p": 2, "the rest": 95}}, "structure": {"cell": {"a": 5.127, "b": 17.26, "c": 10.468}, "sites": [["Cs", "4c", 0, 0.2578, 0.25], ["Rb", "4a", 0, 0, 0], ["H", "4c", 0, 0.6277, 0.25], ["Br", "4c", 0, 0.8894, 0.25], ["Br", "8f", 0, 0.3692, 0.587]], "relaxed_in": "r²SCAN+rVV10", "starting_structure": "a calculated one from the Alexandria database"}, "ground_state": {"method": "r²SCAN+rVV10", "program": "our DFT code", "energy_above_hull_meV_per_atom": 60, "magnetic_order": "none"}, "notes_on_the_results": {"notes": ["The highest energy at which Cs 5p holds most of the states is −6.65 eV, and the next band begins 1.50 eV above that. The highest energy at which Rb 4p holds most of the states is −8.95 eV, and the next band begins 2.10 eV above that.", "The rest of the states lies in shells that aren't named, such as most elements' outer s, or in no orbital, as between the atoms. At the conduction-band bottom it is so large that the named shells are a poor description. Most metals' empty p shells aren't projected on, so their neighbours' counts and shares take in part of that weight."]}, "run_times": {"this_property": ["Our DFT code, r²SCAN+rVV10 single point with density of states (12 atoms, 75 k-points, 726-point k-mesh for the density of states): 51 s on 16 vCPUs (Intel Xeon)."]}}